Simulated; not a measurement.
{"formula": "Fe2SiO4", "space_group": "Pmc2_1", "property": "the elastic constants, and the bulk, shear and Young's moduli", "method": {"name": "small strains, starting from the crystal as relaxed in vdW-DF3-opt2", "program": "VASP 6.6.1", "run_in": "vdW-DF3-opt2", "as_run": ["VASP strained the relaxed crystal, in vdW-DF3-opt2."], "in_general": "The cell is strained slightly along each independent direction, its atoms are relaxed, and the elastic constants are read from the stresses, in the ground state's own method and magnetic order. The moduli are Hill's means for a dense polycrystal at 0 K. They say how a perfect crystal gives at first, and nothing of when it yields or breaks. Our DFT code, VASP or ABINIT gives the forces and stresses, and our own scripts fit the constants to them. Outside our DFT code they also relax the atoms, and they correct VASP's stress for its cutoff.", "caveats": ["The ground state's runs didn't search the filling of the open d or f shell, so a state of lower energy, perhaps with a gap, may have been missed."]}, "notes": ["VASP strained the relaxed crystal, in vdW-DF3-opt2."], "structure": {"cell": {"a": 5.836, "b": 4.957, "c": 10.261}, "sites": [["Fe", "2a", 0, 0.2308, 0], ["Fe", "2b", 0.5, 0.2662, 0.4542], ["Fe", "4c", 0.2207, 0.242, 0.7227], ["Si", "2a", 0, 0.3278, 0.3249], ["Si", "2b", 0.5, 0.1819, 0.1356], ["O", "2a", 0, 0.0016, 0.3296], ["O", "2a", 0, 0.4365, 0.1718], ["O", "2b", 0.5, 0.0432, 0.2827], ["O", "2b", 0.5, 0.4885, 0.6347], ["O", "4c", 0.2221, 0.4787, 0.393], ["O", "4c", 0.2795, 0.0288, 0.0631]], "relaxed_in": "vdW-DF3-opt2", "starting_structure": "a measured one from the Crystallography Open Database"}, "values": {"bulk_modulus_in_GPa": null, "shear_modulus_in_GPa": null, "Young's_modulus_in_GPa": null}, "notes_on_the_results": {"notes": ["Stiffness: no result. A strained cell's calculation didn't finish."]}, "run_times": {"this_calculation": ["The learned potential PET-OMat, finite-difference Hessian to precondition DFT's relaxation (28 atoms): 19 s on 4 vCPUs (AMD EPYC).", "VASP, vdW-DF3-opt2 relaxation in a fixed cell for the elastic constants, unfinished (28 atoms, 720 k-points, spin-polarised): 10 h on 32 vCPUs (AMD EPYC).", "Together these used 320 vCPU-hours."]}}